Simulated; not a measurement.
{"formula": "Ba2ScZn3Sn4", "space_group": "P-4m2", "property": "orbital make-up of the electronic states", "method": {"name": "r²SCAN, with Löwdin's projections of the states", "program": "our DFT code", "known_error": "In our tests on 61 crystals, our DFT code and VASP agreed within 0.05 eV on a centre and 1 point on a share nine times in ten, but another choice of orbitals often changes a share by 10 to 60% of itself, and typically moves a centre by 0.1 eV, or by 0.3 for an early metal's d and 0.7 for a metal's p."}, "notes": ["Our DFT code projects the states on free atoms' orbitals, made orthogonal by Löwdin's method, and our own script averages over energy, so counts and shares are approximate.", "A shell's centre is the mean energy of the middle 80% of its filled states, over all its element's atoms, and its marks are the means around their 10% and 90% points. Its count includes its share of the bonds, so a formally empty shell has one too.", "In our tests against measurement (in arXiv:1505.05245 and arXiv:2007.11150), r²SCAN put the d states of Zn and Cd 1.6 to 3.2 eV too high.", "Energies are from the Fermi level, and states are counted down to −17 eV. A shell may have gaps between its marks, so its centre is a mean and needn't be a level. Weight in a distant band can pull a mark far out, and the centre too.", "Densities of states are of both spins, and are converged to about 5%, except beside narrow peaks and in dips. Those at the Fermi level are averaged over about 0.1 eV, so beside a steep edge they take in its tail.", "The rest of the states lies in shells that aren't named, such as most elements' outer s, or in no orbital, as between the atoms. Most metals' empty p shells aren't projected on, so their neighbours' counts and shares take in part of that weight.", "The empty d shell of Ba is projected on for the shares, and not for the counts.", "The d shells of Ba and Sc are wide enough to take in part of the neighbours' states, so their weight in the filled states and at the Fermi level can be too high.", "These states are calculated without spin–orbit coupling, which would split Ba 5p and Sn 5p."], "values": {"filled_shells": {"Ba 5p": {"electrons_per_atom": 6.0, "centre_eV": -14.13, "lower_mark_eV": -14.2, "upper_mark_eV": -13.8}, "Sc 3d": {"electrons_per_atom": 1.8, "centre_eV": -1.81, "lower_mark_eV": -5.5, "upper_mark_eV": -0.6}, "Zn 3d": {"electrons_per_atom": 10.0, "centre_eV": -7.78, "lower_mark_eV": -8.1, "upper_mark_eV": -7.5}, "Sn 5s": {"electrons_per_atom": 1.7, "centre_eV": -7.48, "lower_mark_eV": -9.4, "upper_mark_eV": -3.5}, "Sn 5p": {"electrons_per_atom": 3.7, "centre_eV": -2.51, "lower_mark_eV": -6.2, "upper_mark_eV": -1.0}}, "states_at_the_fermi_level_per_eV_per_atom": 0.31, "mean_states_per_eV_per_atom_in_ranges_from_the_fermi_level": {"−1.5 to 0 eV": 0.36, "−0.3 to 0 eV": 0.23, "0 to 0.3 eV": 0.49, "0 to 1.5 eV": 0.63}, "shares_at_the_fermi_level_percent": {"Sc 3d": 29, "Sn 5p": 24, "Ba 5d": 20, "Sn 5s": 5, "Zn 3d": 1, "the rest": 21}, "states_at_the_fermi_level_per_eV_per_atom_of_its_element": {"Ba 5d": 0.31, "Sc 3d": 0.87, "Zn 3d": 0.006, "Sn 5s": 0.04, "Sn 5p": 0.18}}, "structure": {"cell": {"a": 4.811, "c": 11.621}, "sites": [["Ba", "2g", 0, 0.5, 0.2633], ["Sc", "1a", 0, 0, 0], ["Zn", "1b", 0.5, 0.5, 0], ["Zn", "2g", 0, 0.5, 0.6249], ["Sn", "1c", 0.5, 0.5, 0.5], ["Sn", "1d", 0, 0, 0.5], ["Sn", "2g", 0, 0.5, 0.8615]], "relaxed_in": "r²SCAN", "starting_structure": "a calculated one from the Alexandria database"}, "ground_state": {"method": "r²SCAN", "program": "our DFT code", "energy_above_hull_meV_per_atom": 37, "magnetic_order": "none"}, "notes_on_the_results": {"notes": ["Within 1.5 eV of the Fermi level the density of states, per eV and atom and averaged over about 0.1 eV, is highest (1.26) at +1.25 eV. Within 1.5 eV of the Fermi level it is lowest (0.11) at −0.60 eV."]}, "run_times": {"this_property": ["Our DFT code, r²SCAN single point with density of states, 2 runs (10 atoms, 192 k-points, 1,176-point k-mesh for the density of states): 42 to 53 s each on 16 vCPUs.", "Of these, the runs added for the analysis of the shells (methods run: r²SCAN) used 11 vCPU-minutes.", "Of these, the runs added for the analysis of the Fermi level (methods run: r²SCAN) used 14 vCPU-minutes.", "A calculation may also rest on runs that weren't added for it."]}}